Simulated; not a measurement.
{"formula": "CsAg2PS4", "space_group": "I222", "property": "refractive index and optical absorption", "method": {"name": "r²SCAN+rVV10 by independent particles, moved to HSE06's gap, without excitons, local fields, phonons or spin–orbit coupling", "program": "dft", "known_error": "In our tests on 54 crystals with direct gaps over 1.2 eV, it missed the refractive index measured below the gap by 3% on average, while Abbe numbers were about a quarter too high, and absorption near the edge was often only half the measured."}, "notes": ["Local fields, which are strong in a molecule or a molecular ion, would lower the index most along its bonds, and can halve the birefringence.", "The onsets share the error of HSE06's gap. In our tests on 80 compounds of Cu or Ag, HSE06 missed the measured gap by 0.35 eV on average, and was usually too narrow.", "Coordinates of k are in the reciprocal axes of the conventional cell.", "The remaining notes are on the crystal's structure and ground state.", "r²SCAN+rVV10 puts Cu's and Ag's filled d levels too high, so such a compound's gap is typically 0.6 to 1.1 eV too narrow, and can close."], "structure": {"cell": {"a": 6.439, "b": 7.382, "c": 8.464}, "sites": [["Cs", "2a", 0, 0, 0], ["Ag", "4j", 0, 0.5, 0.1801], ["P", "2c", 0, 0, 0.5], ["S", "8k", 0.179, 0.1682, 0.3617]], "relaxed_in": "r²SCAN+rVV10", "starting_structure": "a calculated one from the Alexandria database"}, "values": {"refractive_index_at_long_wavelengths": 2.24, "electronic_permittivity": 5.02, "refractive_index_at_589_nm": 2.34, "refractive_index_at_589_nm_by_polarisation": {"along a": 2.39, "along b": 2.35, "along c": 2.29}, "birefringence_at_long_wavelengths": 0.099, "birefringence_at_589_nm": 0.104, "abbe_number": null, "onset_of_direct_absorption_at_1_per_μm_eV": 3.48, "onset_above_band_gap_eV": 1.03, "onset_of_direct_absorption_at_10_per_μm_eV": 3.97, "direct_absorption_at_589_nm_per_μm": 0, "efficiency_of_an_ideal_solar_cell_0.5_μm_thick_by_direct_absorption_percent": 2.7}, "ground_state": {"method": "r²SCAN+rVV10", "program": "dft", "energy_above_hull_meV_per_atom": 14, "magnetic_order": "none"}, "notes_on_the_results": {"notes": ["Every transition is moved up by 0.76 eV, which makes the least direct gap 2.56 eV, as in HSE06. The band gap in HSE06 is 2.45 eV, and without phonons nothing is absorbed between the two.", "The transition across r²SCAN+rVV10's least direct gap, at the zone-boundary point k = (0, 0, 1), is weak: its Kane energy 2|p|²/m is 0.03 eV, as a mean over polarisations (0.00 along a, 0.00 along b and 0.09 along c). The first transition at that point whose mean Kane energy is 1 eV or more lies 1.23 eV higher.", "Direct absorption that is under 1 per μm, but can still matter in a thick piece, begins at the least direct gap of 2.56 eV.", "Some polarisation reaches 1 per μm at 3.24 eV, and at 3.60 eV all of them do, a spread of 0.36 eV. By axis, it is first reached at 3.60 eV along a, 3.24 eV along b and 3.53 eV along c.", "Up to 10 eV, the mean ε₂, smoothed by 0.1 eV, has peaks of 7.9 at 5.8 eV, 5.4 at 8.1 eV and 5.6 at 8.9 eV.", "The mean index rises by 0.0872 from 656 to 486 nm, for an Abbe number of 15.4, which doesn't count, since the crystal absorbs at or near those wavelengths.", "Sunlight (AM1.5G) offers 6.8 mA/cm² above the band gap of 2.45 eV, of which a film 500 nm thick on a mirror, with no reflection at its front, absorbs 1.4 by direct transitions. With only the radiative loss of a perfect absorber with that gap, a film's efficiency would be 2.7%."]}, "run_times": {"this_property": ["HSE06 single point with band energies (8 atoms, 45 k-points, bands at 2 k-points): 24 s on 16 vCPUs (Intel Xeon).", "r²SCAN+rVV10 single point with independent-particle optics (8 atoms, 96 k-points, 48-point k-mesh for the optics, 76 bands, k·p interpolation between the k-points): 45 s on 4 vCPUs (Intel Xeon).", "r²SCAN+rVV10 single point with independent-particle optics (8 atoms, 96 k-points, 1 k-point for the optics, 15 empty bands): 31 s on 4 vCPUs (Intel Xeon).", "Together these used 11 vCPU-minutes."]}}